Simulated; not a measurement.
{"formula": "HfO2", "space_group": "Pca2_1", "property": "point defect", "of": {"defect": "W on Hf's site"}, "method": {"name": "r²SCAN supercell at one k-point, searched from several starting structures in PBEsol, relaxed in VASP, given its energies by single points in our DFT code, corrected for its size, and set against HSE06's band edges, with VASP's changes of energy in a larger supercell of 192 atoms", "program": "VASP 6.6.1 for the supercells' structures, with our DFT code for their energies, our DFT code for the band edges and the permittivity, and pydefect 0.10.1 for the correction", "known_error": "Twenty-nine levels of Ti to Cu, nearly all in tetrahedral semiconductors, were 0.2 eV from measured ones on average, but both in gaps of over 3.5 eV were 0.8 too high; formation energies were 0.5 eV off for Schottky and Frenkel pairs, nearly all in halides, and a like calculation of neutral oxygen vacancies was 0.8 eV off; those tests had no larger supercell and no 4d or 5d guest. All those tests but the oxygen vacancies' had VASP's energies for the supercells, and not our DFT code's. The cells weren't relaxed again in our DFT code, which would usually change the energies only slightly. A capture's relaxation and emission peak are more sensitive to that."}, "notes": ["Charges from +2 to −4 were calculated, in a supercell of 96 atoms whose images lie 10.5 Å apart. There, at one mean-value k-point, away from Γ, VASP relaxed 65 defect structures with PBEsol, and then, with r²SCAN, the best at each charge that the defect held. A relaxation stops, often at its first step in the second functional, once it is predicted to gain under 4 meV more in the first or 8 meV in the second, and that gain is counted. One that runs out of steps may have up to 50 meV left. The size correction (after Kumagai and Oba) uses a static permittivity of 19 to 24 by axis.", "Where W has a partly filled d or f shell, its levels are less sure, since r²SCAN misplaces such a shell.", "Spin–orbit coupling is left out, though it is strong in the 5d shell of W, so any level or spin that involves that shell is less sure.", "The remaining notes are on the crystal's structure and ground state.", "The gap in r²SCAN is typically 20 to 30% too narrow, by our tests."], "caution": "Some of these results are doubtful; see the notes after them.", "structure": {"cell": {"a": 5.247, "b": 5.031, "c": 5.06}, "sites": [["Hf", "4a", 0.0325, 0.233, 0], ["O", "4a", 0.133, 0.43, 0.3602], ["O", "4a", 0.2321, 0.9611, 0.7499]], "relaxed_in": "r²SCAN", "starting_structure": "a calculated one from the Materials Project"}, "values": {"host_band_gap_eV": 6.08, "stable_charges": [2, 1, 0, -1, -3, -4], "further_charges_may_be_stable": true, "transition_levels": [{"charges": "+2/+1", "above_valence_band_eV": 3.11, "below_conduction_band_eV": 2.97}, {"charges": "+1/0", "above_valence_band_eV": 3.47, "below_conduction_band_eV": 2.61}, {"charges": "0/-1", "above_valence_band_eV": 4.81, "below_conduction_band_eV": 1.27}, {"charges": "-1/-3", "above_valence_band_eV": 5.01, "below_conduction_band_eV": 1.07}, {"charges": "-3/-4", "above_valence_band_eV": 5.25, "below_conduction_band_eV": 0.83}], "formation_energy_with_fermi_level_at_valence_band_top_eV": {"+2": -5.32, "+1": -2.21, "0": 1.26, "-1": 6.07, "-2": 11.09, "-3": 16.09, "-4": 21.34}, "formation_energy_with_fermi_level_in_mid_gap_eV": 0.77, "growth_for_these_energies": {"favours_the_defect": "most", "chemical_potentials_from_elements_at_0_K_eV": {"W": 0.0, "Hf": -5.04}, "in_equilibrium_with": ["solid WO₂ from the Materials Project"]}, "unpaired_electrons": {"+2": 0, "+1": 1, "0": 2, "-1": 3, "-3": 1, "-4": 0}, "capture_of_a_carrier": {"charge_before": 1, "captures": "hole", "zero_phonon_line_eV": 3.11, "relaxation_energy_eV": 0.9, "mean_phonon_energy_meV": 72, "huang_rhys_factor": 12.5, "classical_barrier_to_nonradiative_capture_eV": 1.37, "emission_peak_if_radiative_eV": 2.21, "emission_width_at_300_K_eV": 0.64}}, "ground_state": {"method": "r²SCAN", "program": "our DFT code", "energy_above_hull_meV_per_atom": 20, "magnetic_order": "none"}, "notes_on_the_results": {"notes": ["Aligned by the mean electrostatic potential, HSE06's valence-band top lies 0.71 eV below r²SCAN's, and its conduction-band bottom 0.47 eV above r²SCAN's, whose gap is 4.90 eV with the supercell's settings. These values leave out spin–orbit coupling, which narrows the ground state's gap by 0.05 eV. Unless it is said below, a deep level stays put while those edges move, so its depth changes by that edge's shift.", "The formation energies and levels are from single points in our DFT code with r²SCAN, at the same k-point, on the structures that VASP relaxed: the perfect cell's and the defect's at charges of +2, +1, 0, −1, −2, −3 and −4. The elements' energies are our DFT code's too, as the chemical potentials are. The structures, the spins, the orbitals that decide which states count, the changes in the larger supercell and the relaxation that follows a capture are VASP's. So are r²SCAN's own gap and band edges above, and the energy by which the perfect crystal traps a carrier, which therefore compares only roughly with the energies here.", "With r²SCAN, VASP also relaxed the states that are stable or nearly so in a larger supercell, of 192 atoms whose images lie 14.3 Å apart, and corrected them likewise. That changed their energies by +0.03 eV at +2, −0.01 eV at +1, 0.00 eV at 0, 0.00 eV at −1, +0.04 eV at −2, +0.08 eV at −3 and −0.08 eV at −4. The results include those changes, while the structures, the relaxation that follows a capture and any other state's energy are the first cell's. Counting from the valence-band top, the first cell alone gave (+2/+1) at 3.15 eV; (+1/0) at 3.46 eV; (0/−1) at 4.81 eV; (−1/−3) at 4.97 eV; (−3/−4) at 5.42 eV. A still larger cell might move (−3/−4) by up to as much again, either way.", "The level (−1/−3) takes more than one electron at once, but there the charge −2 lies 0.01 eV higher, so near that a negative U isn't shown.", "At a charge of +2, it has 7 O at 1.83 to 2.18 Å, where Hf had 7 O at 2.03 to 2.24 Å. At a charge of +1, with one unpaired electron and 87% of the atoms' spin on one W, it has 7 O at 1.94 to 2.20 Å, where Hf had 7 O at 2.03 to 2.24 Å. At a charge of 0, with two unpaired electrons and 89% of the atoms' spin on one W, it has 7 O at 2.05 to 2.25 Å, where Hf had 7 O at 2.03 to 2.24 Å. At a charge of −1, with three unpaired electrons and 86% of the atoms' spin on one W, it has 6 O at 2.09 to 2.21 Å, where Hf had 7 O at 2.03 to 2.24 Å (of which 1 O is now 2.80 Å away), and lies 0.3 Å off the site. At a charge of −3, with one unpaired electron and 87% of the atoms' spin on one W, it has 5 O at 2.04 to 2.30 Å, where Hf had 7 O at 2.03 to 2.24 Å (of which 2 O are now 2.82 to 3.17 Å away), and lies 0.7 Å off the site, and one O atom has moved 0.8 Å away from the defect's site.", "At a charge of +1 the defect can capture a hole from the valence-band top, which frees 3.11 eV. The atoms then move, by 1.9 amu^½ Å in mass-weighted distance, and give 0.90 eV to phonons, so the emission peaks at 2.21 eV. Of that relaxation, 0.33 eV is the correction for the cell's size, mostly for the ions' polarisation beyond it. The motion and its forces are only those within the cell. By the forces that set off that motion, the phonons' mean energy is 72 meV, and so the Huang–Rhys factor is 12. That makes the band 0.60 eV wide at half its height in the cold, and 0.64 eV at 300 K. The two states' parabolas cross 1.4 eV up, which is the classical barrier to capture without light. Any error in HSE06's gap passes into these energies. Stiff modes rule the phonons' mean energy, so the Huang–Rhys factor is a lower bound. This isn't the light of a transition within W's own d or f shells, which wasn't calculated. The hole is taken from its band's edge, though by this method it first traps itself in this crystal, by 0.57 eV, which would lower the zero-phonon line by as much. In our tests in GaN, this method's emission peaks were 0.15 to 0.9 eV too low.", "O₂ is taken as no richer than at 1000 K and 1 bar, and all else is at 0 K. With the Fermi level less than 2.66 eV above the valence-band top, or less than 0.75 eV below the conduction-band bottom, its energy is below zero, so it would form until it had pushed the Fermi level back.", "Its structure at a charge of −4 isn't described here, and may differ by bonds that are broken or made. Each charge's spin was chosen at a k-point that splits degenerate levels, and in PBEsol unless another came close there, so a higher one may be the true one. Only the nearest neighbours are listed, so longer bonds may be left out. HSE06 often makes so wide a gap too narrow, by a few tenths of an eV or, in the widest, by over 2 eV, so levels may lie further from one edge or both than is given, and one just inside the true gap may be missed. The edges' error also passes into the formation energies of charged states, and of those with a shallow or localised carrier.", "The functionals r²SCAN, HSE06 and DD-RSH-CAM agree that this defect can turn positive (a donor level) or negative (an acceptor level), but not on its charges: in r²SCAN and HSE06 it is stable at a charge of +2, +1, 0, −1, −3 and −4; in DD-RSH-CAM at +2, +1, 0, −1 and −4. A level counts here however deep it is, and needn't dope the crystal. Further charges may be stable in each. Of the levels that can be compared, (0/−1) differs most: r²SCAN, HSE06 and DD-RSH-CAM put it 79%, 76% and 70% of the way up their gaps, and differ by 9% of the gap. These results aren't independent: each hybrid starts from r²SCAN's structures and spins and tries no other charge, and r²SCAN takes HSE06's band edges. The programs differ too, since r²SCAN's energies are our DFT code's and a hybrid's are VASP's, which can account for part of any disagreement. In r²SCAN, the two programs put this defect's levels up to 0.18 eV apart, or 3.0% of the gap.", "The remaining notes are on the crystal's structure and ground state.", "The crystal lies 20 meV per atom above another structure of this formula, a measured one (COD 1528988) in space group P2_1/c."]}, "run_times": {"this_property": ["Our DFT code, r²SCAN single point, 9 runs: from 13 s (12 atoms, 96 k-points) to 4.2 min (96 atoms, 1 k-point, spin-polarised, charged cell) on 4 vCPUs, summing to 17 min.", "Our DFT code, HSE06 single point with band energies (12 atoms, 36 k-points, bands at 10 k-points): 60 s on 16 vCPUs (AMD EPYC).", "Our DFT code, r²SCAN single point with band energies (12 atoms, 128 k-points, bands at 4 k-points): 17 s on 4 vCPUs (AMD EPYC).", "Our DFT code, r²SCAN DFPT Γ-point phonons, permittivity and Born charges with their ground state (12 atoms, 96 k-points, further k-points of its own for the field's response): 32 s on 16 vCPUs (AMD EPYC).", "pydefect, finite-size charge corrections, 65 runs: 2 to 3 s each on 4 vCPUs, summing to 2.7 min.", "Its runs, timed or not, include those on the perfect crystal, and any on an element, but not those behind its hull of competing phases."]}}